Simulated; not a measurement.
{"formula": "C14H6K2O18Tb2", "space_group": "P-1", "property": "point defect", "of": {"defect": "S on O's site", "site": ["O", "2i", 0.1116, 0.3472, 0.6625]}, "method": {"name": "r²SCAN+rVV10 supercell at one k-point, searched from several starting structures in PBEsol, corrected for its size, and set against HSE06's band edges", "program": "VASP 6.6.1, with our DFT code for the band edges and the permittivity, and pydefect 0.10.1 for the correction"}, "notes": ["An electron that might trap itself beside it wasn't sought. Only the nearest neighbours are listed, so longer bonds may be left out.", "The remaining notes are on the crystal's structure and ground state.", "Tb is calculated as trivalent, with its 4f electrons held in the core, so their moment and levels are left out. Its PAW file is pslibrary's, regenerated with an added f projector that was set by agreement with VASP.", "Tb's filled 4f level can really lie above the anions' bands, and narrow the gap greatly.", "The gap in r²SCAN+rVV10 is usually too narrow, unless a real 4f level lies inside it."], "caution": "Some of these results are doubtful; see the notes after them.", "values": {"stable_charges": null, "transition_levels": null, "formation_energy_with_fermi_level_at_valence_band_top_eV": null, "formation_energy_with_fermi_level_in_mid_gap_eV": null}, "structure": {"cell": {"a": 6.619, "b": 7.488, "c": 10.797, "alpha": 100.44, "beta": 103.08, "gamma": 106.99}, "sites": [["K", "2i", 0.1317, 0.3765, 0.3966], ["Tb", "2i", 0.1313, 0.8463, 0.2467], ["H", "2i", 0.1344, 0.1754, 0.1102], ["H", "2i", 0.363, 0.2307, 0.2249], ["H", "2i", 0.4399, 0.7848, 0.9357], ["C", "2i", 0.0315, 0.4375, 0.045], ["C", "2i", 0.2964, 0.4799, 0.7259], ["C", "2i", 0.3682, 0.1316, 0.8067], ["C", "2i", 0.4004, 0.4858, 0.8671], ["C", "2i", 0.4346, 0.3246, 0.9042], ["C", "2i", 0.466, 0.6594, 0.964], ["C", "2i", 0.484, 0.0995, 0.5085], ["O", "2i", 0.0078, 0.2667, 0.9883], ["O", "2i", 0.1009, 0.5146, 0.1662], ["O", "2i", 0.1116, 0.3472, 0.6625], ["O", "2i", 0.1649, 0.0363, 0.7561], ["O", "2i", 0.2089, 0.1383, 0.1853], ["O", "2i", 0.3065, 0.1017, 0.4378], ["O", "2i", 0.3635, 0.759, 0.4089], ["O", "2i", 0.392, 0.6088, 0.6789], ["O", "2i", 0.4797, 0.9259, 0.2138]], "relaxed_in": "r²SCAN+rVV10", "starting_structure": "a measured one from the Crystallography Open Database"}, "ground_state": {"method": "r²SCAN+rVV10", "program": "our DFT code", "energy_above_hull_meV_per_atom": 98, "magnetic_order_without_4f_moments": "none"}, "notes_on_the_results": {"notes": ["Charges from +2 to −2 were calculated, in a supercell of 126 atoms whose images lie 11.3 Å apart. There, at one mean-value k-point, away from Γ, VASP relaxed 16 defect structures with PBEsol, and then, with r²SCAN+rVV10, the best at each charge that the defect held. A relaxation stops, often at its first step in the second functional, once it is predicted to gain under 4 meV more in the first or 8 meV in the second, and that gain is counted. One that runs out of steps may have up to 50 meV left. The size correction (after Kumagai and Oba) uses a static permittivity of 4.5 to 9.1 by axis. Of three sites it is on the one that is lowest at a charge of 0, by 0.17 and 0.80 eV in PBEsol. Its other charges were started only there, and on another site its levels may differ. Of the nine sites that O has, only three were calculated.", "The band edges are HSE06's, by our DFT code, 4.5 eV apart. Aligned by the mean electrostatic potential, HSE06's valence-band top lies 0.59 eV below r²SCAN+rVV10's, and its conduction-band bottom 0.48 eV above r²SCAN+rVV10's, whose gap is 3.46 eV with the supercell's settings. The 4f electrons of Tb are held in the core, so any band edge, level or trapping that they would bring is left out. Unless it is said below, a deep level stays put while those edges move, so its depth changes by that edge's shift.", "The defect's levels aren't settled, since at a charge of +2 and −2 a run didn't finish or didn't settle.", "The study goes on without counting those runs of the defect, so none of the numbers below is settled. That leaves no calculated state at a charge of +2 and −2, though one there may be stable. It may lie far lower, so any formation energy below may be far too high, and any charge beyond those that were calculated is a guess. As the Fermi level rises through the gap, the defect's charge goes from +1 to 0. (+1/0) lies 0.83 eV above the valence-band top and 3.70 eV below the conduction-band bottom.", "At a charge of 0, it has 1 C at 1.70 Å, where O had 1 C at 1.27 Å, and lies 0.5 Å off the site. At a charge of +1, with one unpaired electron and 60% of the atoms' spin on one S, it has 1 C at 1.74 Å, where O had 1 C at 1.27 Å, and lies 0.7 Å off the site.", "Formation energy, not settled: 1.25 eV with the Fermi level in mid-gap (0.42 eV at the valence-band top and 1.25 eV at the conduction-band bottom), with chemical potentials, counted from the elements at 0 K, of −0.13 eV for S and −2.08 eV for O, in equilibrium with elemental C, solid CO₂ from the Materials Project, solid H₂O from the Materials Project, solid KHCO₃ from the Materials Project, solid KTb(CO₃)₂ (structure by analogy) and solid Tb₂(SO₄)₃·8H₂O from the Materials Project. By these energies the crystal can't form from H₂ and O₂ at 1000 K and 1 bar (−0.71 eV for H and −1.10 eV for O), so, of the growths that its competing phases allow, the one that needs the least of those gases is taken, whether or not it is the best. The competing phases have Tb only as trivalent, so a real phase with another valence could raise the defect's least cost. These energies put the crystal 98 meV per atom above its competing phases of other formulas, so it is taken as level with them, which narrows the chemical potentials' range or fixes them.", "At a charge of +1 the defect can capture an electron from the conduction-band bottom, which frees 3.70 eV. Its luminescence isn't settled, since its levels aren't, so these numbers are only for information. The atoms then move, by 4.8 amu^½ Å in mass-weighted distance, and give 1.49 eV to phonons, so the emission peaks at 2.21 eV. Of that relaxation, 0.36 eV is the correction for the cell's size, mostly for the ions' polarisation beyond it. The motion and its forces are only those within the cell. By the forces that set off that motion, the phonons' mean energy is 70 meV, and so the Huang–Rhys factor is 21. That makes the band 0.76 eV wide at half its height in the cold, and 0.81 eV at 300 K. The two states' parabolas cross 0.82 eV up, which is the classical barrier to capture without light. Any error in HSE06's gap passes into these energies.", "At a charge of +2 and −2 at least one starting structure didn't settle, or rearranged the whole cell, and is left out. A real Tb ion may take a hole itself, and turn tetravalent, so a state or level that has holes on other atoms may not be real."], "on_the_method": {"known_error": "This sort of defect wasn't checked systematically, but donors' levels deeper than 0.1 eV were 0.4 eV from measured ones on average, and anion vacancies' 0.6 eV; formation energies were 0.5 eV off for Schottky and Frenkel pairs, nearly all in halides, and a like calculation of neutral oxygen vacancies was 0.8 eV off."}}, "run_times": {"this_property": ["Our DFT code, r²SCAN single point, 2 runs (42 atoms): 6 s (24 k-points) and 17 s (96 k-points) on 16 vCPUs (Intel Xeon).", "Our DFT code, r²SCAN single point with band energies, 3 runs (42 atoms): from 13 s (60 k-points, bands at 4 k-points) to 24 s (24 k-points, bands at 91 k-points) on 16 vCPUs (Intel Xeon), summing to 52 s.", "Our DFT code, HSE06 single point with band energies (42 atoms, 18 k-points, bands at 3 k-points): 8.4 min on 16 vCPUs (Intel Xeon).", "Our DFT code, r²SCAN DFPT Γ-point phonons, permittivity and Born charges with their ground state (42 atoms, 24 k-points, 128-point k-mesh for the field's response in a reduced basis): 55 min on 16 vCPUs (Intel Xeon).", "pydefect, finite-size charge corrections, 8 runs: 2 to 3 s each on 4 vCPUs (AMD EPYC), summing to 20 s.", "Its runs, timed or not, include those on the perfect crystal, and any on an element, but not those behind its hull of competing phases."]}}